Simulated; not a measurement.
{"formula": "C12H14N2NiO8", "space_group": "P-1", "property": "electric field gradients and quadrupole couplings", "method": {"name": "r²SCAN+rVV10", "program": "our DFT code", "known_error": "In our tests on 74 crystals, none a known magnet or with a U, 83 quadrupole couplings lay typically 10% from the measured ones, but small ones can be far off, and in four salts with nearly degenerate d orbitals Fe's Mössbauer splittings were mostly 1.6 to 3 times too large."}, "notes": ["The gradients are for atoms at rest. Vzz is the tensor's principal value of largest size. A coupling is the size of eQVzz/h, for the isotope's tabulated quadrupole moment Q (Stone, IAEA, INDC(NDS)-0833, 2021). A site's number counts its element's sites in the structure's order.", "The gradient at Ni is less sure than the known error says. In our repeats of gradients over 0.3 × 10²¹ V/m² that passed our other checks, our DFT code's and VASP's sizes differed by over a quarter at 17 of 48 sites of Ni and 12 of 44 of Ir, against 4% of all others.", "The gradients are those of the magnetic state, whose order, uneven filling of the orbitals or slight distortion can give a site a gradient or an asymmetry that the structure's symmetry forbids. Where it makes a site's atoms differ, the largest is given. An NQR line leaves out the hyperfine field of that order, which would split it.", "Our tests had no ²H, and no ¹⁴N in a molecule. Where water or a CH₃, NH₃ or NH₄ group turns, a measured coupling is an average, and can be far smaller.", "The remaining notes are on the crystal's structure and ground state.", "Without a U, the gap in r²SCAN+rVV10 of a compound with moments on an open d shell can be several times too narrow.", "r²SCAN+rVV10 can choose the wrong magnetic order, or give one to a crystal that really has none."], "caution": "Some of these results are doubtful; see the notes after them.", "values": {"sites": {"N1": {"Vzz_1e21_V_per_m2": -6.85, "asymmetry": 0.06, "Vzz_axis": "at 58° to its shortest bond (to C)", "isotope": "14N", "quadrupole_coupling_size_MHz": 3.38, "highest_NQR_line_MHz": 2.59}, "N2": {"Vzz_1e21_V_per_m2": -6.99, "asymmetry": 0.12, "Vzz_axis": "at 58° to its shortest bond (to C)", "isotope": "14N", "quadrupole_coupling_size_MHz": 3.46, "highest_NQR_line_MHz": 2.7}, "H1": {"Vzz_1e21_V_per_m2": 3.36, "asymmetry": 0.13, "isotope": "2H", "quadrupole_coupling_size_MHz": 0.232, "highest_NQR_line_MHz": 0.181}, "H2": {"Vzz_1e21_V_per_m2": 3.21, "asymmetry": 0.13, "isotope": "2H", "quadrupole_coupling_size_MHz": 0.222, "highest_NQR_line_MHz": 0.173}, "H3": {"Vzz_1e21_V_per_m2": 3.26, "asymmetry": 0.11, "isotope": "2H", "quadrupole_coupling_size_MHz": 0.225, "highest_NQR_line_MHz": 0.175}, "H4": {"Vzz_1e21_V_per_m2": 2.88, "asymmetry": 0.11, "isotope": "2H", "quadrupole_coupling_size_MHz": 0.199, "highest_NQR_line_MHz": 0.155}, "H5": {"Vzz_1e21_V_per_m2": 2.8, "asymmetry": 0.05, "isotope": "2H", "quadrupole_coupling_size_MHz": 0.193, "highest_NQR_line_MHz": 0.147}, "H6": {"Vzz_1e21_V_per_m2": 3.41, "asymmetry": 0.1, "isotope": "2H", "quadrupole_coupling_size_MHz": 0.236, "highest_NQR_line_MHz": 0.183}, "H7": {"Vzz_1e21_V_per_m2": 3.31, "asymmetry": 0.13, "isotope": "2H", "quadrupole_coupling_size_MHz": 0.229, "highest_NQR_line_MHz": 0.179}, "H8": {"Vzz_1e21_V_per_m2": 2.77, "asymmetry": 0.03, "isotope": "2H", "quadrupole_coupling_size_MHz": 0.191, "highest_NQR_line_MHz": 0.145}, "H9": {"Vzz_1e21_V_per_m2": 2.79, "asymmetry": 0.07, "isotope": "2H", "quadrupole_coupling_size_MHz": 0.193, "highest_NQR_line_MHz": 0.148}, "H10": {"Vzz_1e21_V_per_m2": 2.77, "asymmetry": 0.05, "isotope": "2H", "quadrupole_coupling_size_MHz": 0.191, "highest_NQR_line_MHz": 0.146}, "H11": {"Vzz_1e21_V_per_m2": 2.77, "asymmetry": 0.08, "isotope": "2H", "quadrupole_coupling_size_MHz": 0.191, "highest_NQR_line_MHz": 0.147}, "H12": {"Vzz_1e21_V_per_m2": 2.77, "asymmetry": 0.02, "isotope": "2H", "quadrupole_coupling_size_MHz": 0.192, "highest_NQR_line_MHz": 0.145}, "H13": {"Vzz_1e21_V_per_m2": 3.41, "asymmetry": 0.15, "isotope": "2H", "quadrupole_coupling_size_MHz": 0.236, "highest_NQR_line_MHz": 0.185}, "H14": {"Vzz_1e21_V_per_m2": 3.36, "asymmetry": 0.16, "isotope": "2H", "quadrupole_coupling_size_MHz": 0.232, "highest_NQR_line_MHz": 0.183}, "Ni": {"Vzz_1e21_V_per_m2": 4.48, "asymmetry": 0.42, "isotope": "61Ni", "quadrupole_coupling_size_MHz": 17.6, "highest_NQR_line_MHz": 9.03}, "C1": {"Vzz_1e21_V_per_m2": 3.37, "asymmetry": 0.72}, "C2": {"Vzz_1e21_V_per_m2": 2.51, "asymmetry": 0.88}, "C3": {"Vzz_1e21_V_per_m2": 3.59, "asymmetry": 0.76}, "C4": {"Vzz_1e21_V_per_m2": 2.46, "asymmetry": 0.82}, "C5": {"Vzz_1e21_V_per_m2": 2.6, "asymmetry": 0.31}, "C6": {"Vzz_1e21_V_per_m2": 3.62, "asymmetry": 0.29}, "C7": {"Vzz_1e21_V_per_m2": 3.02, "asymmetry": 0.16}, "C8": {"Vzz_1e21_V_per_m2": 4.34, "asymmetry": 0.13}, "C9": {"Vzz_1e21_V_per_m2": 3.12, "asymmetry": 0.21}, "C10": {"Vzz_1e21_V_per_m2": 2.76, "asymmetry": 0.27}, "C11": {"Vzz_1e21_V_per_m2": 4.32, "asymmetry": 0.12}, "C12": {"Vzz_1e21_V_per_m2": 3.69, "asymmetry": 0.21}, "O1": {"Vzz_1e21_V_per_m2": -13.5, "asymmetry": 0.66, "isotope": "17O", "quadrupole_coupling_size_MHz": 8.35, "highest_NQR_line_MHz": 2.34}, "O2": {"Vzz_1e21_V_per_m2": -12.0, "asymmetry": 0.8, "isotope": "17O", "quadrupole_coupling_size_MHz": 7.43, "highest_NQR_line_MHz": 2.03}, "O3": {"Vzz_1e21_V_per_m2": -12.1, "asymmetry": 0.77, "isotope": "17O", "quadrupole_coupling_size_MHz": 7.48, "highest_NQR_line_MHz": 2.05}, "O4": {"Vzz_1e21_V_per_m2": -12.5, "asymmetry": 0.72, "isotope": "17O", "quadrupole_coupling_size_MHz": 7.73, "highest_NQR_line_MHz": 2.14}, "O5": {"Vzz_1e21_V_per_m2": -13.0, "asymmetry": 0.36, "isotope": "17O", "quadrupole_coupling_size_MHz": 8.06, "highest_NQR_line_MHz": 2.36}, "O6": {"Vzz_1e21_V_per_m2": -13.7, "asymmetry": 0.46, "isotope": "17O", "quadrupole_coupling_size_MHz": 8.47, "highest_NQR_line_MHz": 2.44}, "O7": {"Vzz_1e21_V_per_m2": -13.0, "asymmetry": 0.48, "isotope": "17O", "quadrupole_coupling_size_MHz": 8.03, "highest_NQR_line_MHz": 2.31}, "O8": {"Vzz_1e21_V_per_m2": -15.3, "asymmetry": 0.57, "isotope": "17O", "quadrupole_coupling_size_MHz": 9.45, "highest_NQR_line_MHz": 2.68}}}, "structure": {"cell": {"a": 6.738, "b": 10.047, "c": 10.347, "alpha": 99.7, "beta": 105.24, "gamma": 96.8}, "sites": [["N", "2i", 0.2121, 0.1115, 0.2868], ["N", "2i", 0.2106, 0.2553, 0.0958], ["H", "2i", -0.004, 0.3524, 0.4864], ["H", "2i", -0.0227, 0.4984, 0.2039], ["H", "2i", 0.169, 0.5734, 0.3284], ["H", "2i", 0.2058, 0.8051, 0.7187], ["H", "2i", 0.2034, 0.1046, 0.4834], ["H", "2i", 0.2363, 0.6778, 0.7914], ["H", "2i", 0.2377, 0.3666, 0.5556], ["H", "2i", 0.2195, 0.4456, 0.0476], ["H", "2i", 0.2561, 0.8509, 0.0497], ["H", "2i", 0.2694, 0.7306, 0.2409], ["H", "2i", 0.2899, 0.9676, 0.9115], ["H", "2i", 0.3301, 0.1255, 0.7571], ["H", "2i", 0.41, 0.6399, 0.5773], ["H", "2i", 0.4735, 0.5254, 0.6647], ["Ni", "2i", 0.1673, 0.3095, 0.2825], ["C", "2i", 0.2168, 0.0458, 0.3889], ["C", "2i", 0.2303, 0.0431, 0.1673], ["C", "2i", 0.2363, 0.3407, 0.0141], ["C", "2i", 0.2378, 0.1246, 0.0629], ["C", "2i", 0.2379, 0.9082, 0.3777], ["C", "2i", 0.2412, 0.8379, 0.495], ["C", "2i", 0.2471, 0.9049, 0.1472], ["C", "2i", 0.2514, 0.8371, 0.2534], ["C", "2i", 0.2773, 0.0743, 0.9398], ["C", "2i", 0.2866, 0.2999, 0.8929], ["C", "2i", 0.3004, 0.1628, 0.8535], ["C", "2i", 0.3265, 0.4041, 0.8106], ["O", "2i", 0.1334, 0.3737, 0.4717], ["O", "2i", 0.1276, 0.5011, 0.2448], ["O", "2i", 0.1606, 0.7551, 0.784], ["O", "2i", 0.2252, 0.7074, 0.4688], ["O", "2i", 0.2548, 0.9079, 0.6096], ["O", "2i", 0.2832, 0.5211, 0.8458], ["O", "2i", 0.3997, 0.3682, 0.7123], ["O", "2i", 0.4768, 0.3878, 0.3573]], "relaxed_in": "r²SCAN+rVV10", "starting_structure": "a measured one from the Crystallography Open Database"}, "ground_state": {"method": "r²SCAN+rVV10", "program": "our DFT code", "energy_above_hull_meV_per_atom": 133, "magnetic_order": "ferromagnetic", "kind_of_order_is_decided_in_this_method": false}, "notes_on_the_results": {"notes": ["By Löwdin's projections, N1's p orbital along the axis of Vzz holds 1.56 electrons, and the two across it 1.19 each on average; N2's p orbital along the axis of Vzz holds 1.55 electrons, and the two across it 1.19 each on average. These counts move charge from anions to cations, so they compare only between sites with like neighbours, and to about 0.03 electron. In our tests such counts followed large changes of a gradient, but not always those of about 10%.", "Where the asymmetry is near 1, Vzz's sign and axis say little.", "The remaining notes are on the crystal's structure and ground state.", "Its volume ends 7% smaller than in the measured structure from which it began. The calculation leaves out thermal and zero-point expansion.", "The magnetic order is undecided, since the lowest states are too close to rank with confidence."]}, "run_times": {"this_property": ["Our DFT code, r²SCAN+rVV10 single point with electric field gradients (74 atoms, 60 k-points, spin-polarised): 2.5 min on 16 vCPUs (Intel Xeon).", "Our DFT code, r²SCAN+rVV10 single point (74 atoms, 60 k-points, spin-polarised): 2.2 min on 16 vCPUs (Intel Xeon).", "Together these used 77 vCPU-minutes."]}}